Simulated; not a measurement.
{"material": "amorphous Si₃₅B₃₄Al₃₁ oxynitride with 33% N", "family": "silicate glasses and oxynitrides", "design": {"base": "Si", "second": "Al", "second_percent": 31, "third": "B", "third_percent": 34, "fourth": null, "fourth_percent": 0, "nitrogen": 33}, "nominal_atomic_percent": {"Al": 12.72, "B": 13.95, "N": 19.46, "O": 39.52, "Si": 14.36}, "method": "One cell of this glass, which learned potentials quenched from the melt and DFT then relaxed. One cell's values scatter about the glass's. Springs kept the hot anions from pairing. So fast a quench leaves more disorder than a real glass has, and the composition may really crystallise or unmix. VASP then calculated the cells in r²SCAN+rVV10 at one k-point, without spin. A cell counts as relaxed if no force is over 0.15 eV/Å. A learned potential proposes how the ions follow a strain or a field, and directions in which it slides are pinned. That can leave one cell's modulus a fifth too high. The moduli are Voigt's averages, an upper bound. Neighbours are counted within 1.32 times the cation's usual distance to its three nearest anions, and their means are over the cations. The mean bond length averages each kind of bond's median. The formation energy is from the elements' crystals and molecules, whose runs had their own cutoff and k-meshes, with no correction. The electrons' responses are plain r²SCAN's. The spectrum is of independent electrons on a finer mesh, with the empty bands raised by HSE06's shift. Tauc's line is fitted where α is 30,000 to 200,000 per cm, and no gap is given where it ends well below the cells' lowest transitions. The index is at 633 nm, from ε∞ in a finite field, with that spectrum's dispersion.", "check_against_measurements": {"summary": "Against measurements on dense films and bulk glasses of oxides and oxynitrides, this method's mean error, and its root-mean-square error in a change, were: density 1% low and 5% (45 cases); Young's modulus 18% low and 21% (29 cases); index 1% high and 3% (34 cases); dielectric constant κ 3% low and 37% (76 cases); Tauc gap 13% low and 23% (31 cases, and 1 with no value). Over amorphous materials of all sorts, they were 1% high and 2% for 50 bond lengths, and 1% high and 13% for 53 coordination numbers. No formation energy or thermal conductivity was compared.", "properties": {"density": {"bar": "met", "least_change_taken_as_resolved": "12%"}, "Young's modulus": {"bar": "missed, with an error in a change of 21% (23% among films), against a bar of 11% and 64% for predicting no change", "least_change_taken_as_resolved": "26%"}, "refractive index": {"bar": "missed, with an error in a change of 4.1% among films, against a bar of 3.5% and 19% for predicting no change", "least_change_taken_as_resolved": "7%"}, "dielectric constant κ": {"bar": "missed, with an error in a change of 37% (45% among films), against a bar of 15% and 90% for predicting no change", "least_change_taken_as_resolved": "45%"}, "Tauc gap": {"bar": "missed, with an error in a change of 23%, against a bar of 9% and 39% for predicting no change", "least_change_taken_as_resolved": "26%"}, "mean bond length": {"bar": "missed, with an error in a change of 2.7% among films, against a bar of 2% and 22% for predicting no change", "least_change_taken_as_resolved": "4%"}, "mean coordination number": {"bar": "missed, with an error in a change of 13% (15% among films), against a bar of 10% and 69% for predicting no change", "least_change_taken_as_resolved": "17%"}}}, "caution": "Some of these results are doubtful; see the notes after them.", "atoms_in_the_cell": {"Al": 12, "B": 14, "N": 20, "O": 39, "Si": 15}, "density_g_per_cm3": 2.58, "youngs_modulus_gpa": 121.355, "mean_coordination": 3.732, "mean_bond_length_angstrom": 1.649, "formation_energy_ev_per_atom": -2.223, "bulk_modulus_gpa": 80.549, "shear_modulus_gpa": 48.585, "failures": [], "structure_from_the_learned_potential": {"cubic_cell_side_angstrom": 10.537, "positions_angstrom": {"Al": [[4.891, 8.82, 10.235], [8.792, 4.394, 1.52], [7.315, 10.355, 2.217], [2.48, 7.74, 1.324], [9.735, 4.503, 6.452], [9.272, 7.914, 8.363], [6.442, 8.845, 7.481], [4.182, 6.984, 7.363], [5.737, 6.755, 5.083], [7.254, 2.805, 8.768], [0.211, 7.42, 5.251], [7.424, 2.404, 3.323]], "B": [[6.918, 0.069, 9.433], [4.947, 7.202, 2.248], [2.998, 10.104, 3.404], [3.116, 8.021, 4.889], [0.557, 1.497, 0.261], [8.151, 2.427, 5.918], [6.544, 4.774, 0.019], [8.248, 0.719, 7.521], [3.15, 3.022, 1.845], [2.026, 3.612, 6.614], [5.756, 1.854, 5.509], [2.667, 4.862, 2.148], [9.798, 2.871, 4.07], [7.057, 2.168, 0.522]], "N": [[5.607, 5.737, 6.897], [9.277, 3.16, 5.351], [10.187, 5.022, 0.484], [7.107, 1.952, 5.068], [8.116, 2.139, 7.354], [0.892, 4.413, 7.077], [5.314, 6.379, 3.263], [7.02, 1.403, 9.895], [2.461, 6.832, 7.872], [3.814, 4.069, 2.629], [8.528, 9.08, 1.697], [6.67, 9.435, 10.351], [7.476, 3.62, 0.234], [7.19, 10.368, 8.011], [4.46, 7.863, 1.229], [3.222, 4.208, 7.243], [0.454, 7.728, 1.335], [1.917, 3.741, 1.523], [3.708, 9.17, 4.278], [0.307, 1.916, 3.813]], "O": [[1.799, 7.745, 4.818], [1.926, 4.883, 9.641], [5.725, 3.511, 8.339], [9.896, 5.858, 5.164], [2.031, 2.495, 5.838], [1.081, 0.004, 5.779], [0.213, 7.133, 9.172], [10.09, 1.297, 1.171], [10.149, 8.308, 6.698], [6.529, 3.893, 3.144], [2.463, 6.167, 2.116], [5.058, 2.983, 5.858], [1.581, 0.614, 0.159], [1.304, 9.406, 8.156], [6.663, 5.625, 9.468], [5.989, 8.659, 5.733], [7.462, 6.575, 4.943], [3.588, 1.794, 1.471], [2.643, 0.783, 3.878], [8.39, 5.006, 7.522], [2.807, 9.811, 2.055], [4.985, 8.248, 8.371], [9.646, 7.817, 3.846], [8.62, 7.114, 10.421], [9.059, 3.227, 2.892], [5.631, 5.098, 0.952], [6.844, 1.594, 1.766], [6.098, 9.886, 3.335], [8.537, 0.731, 3.209], [0.251, 9.918, 2.944], [5.071, 0.647, 5.486], [3.97, 7.171, 5.59], [7.615, 7.447, 7.788], [8.574, 5.796, 2.575], [9.21, 9.271, 9.448], [9.51, 0.195, 7.231], [2.519, 8.207, 10.164], [4.097, 10.376, 10.313], [0.526, 2.621, 10.024]], "Si": [[0.989, 4.05, 0.138], [1.689, 7.965, 8.842], [5.36, 4.772, 2.555], [10.084, 0.83, 2.731], [8.209, 8.744, 0.089], [10.193, 6.687, 0.255], [7.066, 5.84, 7.907], [4.898, 4.03, 7.075], [8.716, 6.375, 4.032], [2.062, 5.191, 8.059], [0.274, 9.871, 6.989], [10.004, 8.609, 2.363], [1.494, 1.328, 4.889], [3.048, 0.41, 0.793], [5.295, 9.782, 4.701]]}}, "structure_relaxed_by_dft": {"cubic_cell_side_angstrom": 10.503, "positions_angstrom": {"Al": [[4.912, 8.805, 10.198], [8.754, 4.387, 1.508], [7.239, 10.311, 2.118], [2.492, 7.728, 1.333], [9.689, 4.476, 6.472], [9.25, 7.891, 8.356], [6.437, 8.823, 7.425], [4.181, 6.968, 7.341], [5.718, 6.721, 5.053], [7.306, 2.879, 8.747], [0.216, 7.388, 5.256], [7.381, 2.358, 3.291]], "B": [[6.92, 0.111, 9.399], [4.96, 7.167, 2.226], [2.978, 10.05, 3.384], [3.105, 7.972, 4.858], [0.552, 1.47, 0.222], [8.126, 2.429, 5.878], [6.467, 4.774, 0.026], [8.216, 0.735, 7.488], [3.104, 2.993, 1.884], [2.022, 3.597, 6.603], [5.752, 1.832, 5.504], [2.645, 4.84, 2.173], [9.759, 2.878, 4.039], [7.029, 2.19, 0.503]], "N": [[5.598, 5.72, 6.89], [9.239, 3.186, 5.314], [10.145, 4.998, 0.455], [7.091, 1.912, 5.046], [8.105, 2.156, 7.317], [0.889, 4.393, 7.085], [5.302, 6.334, 3.244], [7.078, 1.444, 9.836], [2.457, 6.826, 7.837], [3.761, 4.019, 2.703], [8.493, 9.015, 1.719], [6.68, 9.482, 10.373], [7.445, 3.659, 0.214], [7.169, 10.343, 7.982], [4.483, 7.823, 1.198], [3.224, 4.198, 7.236], [0.46, 7.695, 1.344], [1.89, 3.726, 1.531], [3.691, 9.123, 4.255], [0.285, 1.903, 3.797]], "O": [[1.789, 7.699, 4.781], [1.948, 4.885, 9.63], [5.737, 3.534, 8.352], [9.87, 5.827, 5.183], [2.026, 2.498, 5.802], [1.094, 10.502, 5.75], [0.229, 7.109, 9.142], [10.057, 1.271, 1.137], [10.123, 8.276, 6.695], [6.504, 3.864, 3.131], [2.48, 6.153, 2.124], [5.07, 2.97, 5.872], [1.574, 0.584, 0.116], [1.312, 9.394, 8.13], [6.582, 5.682, 9.481], [5.979, 8.624, 5.686], [7.436, 6.516, 4.952], [3.54, 1.769, 1.478], [2.632, 0.773, 3.838], [8.354, 4.961, 7.582], [2.784, 9.741, 2.027], [5.002, 8.227, 8.35], [9.612, 7.785, 3.864], [8.602, 7.103, 10.356], [9.013, 3.199, 2.846], [5.495, 4.992, 0.936], [6.763, 1.602, 1.729], [6.042, 9.897, 3.291], [8.469, 0.726, 3.138], [0.241, 9.886, 2.954], [5.04, 0.636, 5.484], [3.963, 7.122, 5.566], [7.602, 7.428, 7.765], [8.565, 5.783, 2.571], [9.213, 9.267, 9.427], [9.476, 0.203, 7.182], [2.515, 8.192, 10.141], [4.103, 10.35, 10.264], [0.542, 2.608, 9.964]], "Si": [[0.987, 4.035, 0.131], [1.694, 7.954, 8.819], [5.303, 4.719, 2.565], [10.027, 0.824, 2.705], [8.209, 8.739, 0.1], [10.169, 6.663, 0.259], [7.03, 5.834, 7.92], [4.899, 4.022, 7.078], [8.698, 6.337, 4.042], [2.063, 5.184, 8.045], [0.277, 9.85, 6.963], [9.973, 8.566, 2.377], [1.492, 1.324, 4.858], [3.03, 0.392, 0.772], [5.265, 9.754, 4.668]]}}, "notes_on_the_results": {"known_limit": "Over the 6 cells of amorphous Si₃₅B₃₄Al₃₁ oxynitride with 33% N, 7 of the 83 B atoms have only two neighbours. The learned potential's fast quench often leaves such atoms, so boron's coordination here, and the properties that depend on it, needn't be a real glass's."}, "run_times": ["melt and quench on the learned potential PET-MAD-S 1.6 (with VASP's single points, to correct its pressure), 6 runs (95 to 100 atoms): 10,818 to 11,290 s each on 4 vCPUs (AMD EPYC).", "r²SCAN+rVV10 relaxation in VASP, 6 runs (95 to 100 atoms): 221 to 497 s each on 16 vCPUs (AMD EPYC).", "r²SCAN response to a field in VASP, 4 runs (95 to 100 atoms): 501 to 1,860 s each on 16 vCPUs (AMD EPYC, Intel Xeon).", "r²SCAN+rVV10 force constants in VASP, 4 runs (95 to 100 atoms): 443 to 1,214 s each on 16 vCPUs (AMD EPYC).", "r²SCAN+rVV10 elastic constants in VASP, 6 runs (95 to 100 atoms): 555 to 897 s each on 16 vCPUs (AMD EPYC, Intel Xeon).", "HSE06 levels in VASP, 4 runs (95 to 100 atoms): 84 to 126 s each on 16 vCPUs (AMD EPYC, Intel Xeon).", "r²SCAN optical spectrum in VASP, 4 runs (95 to 100 atoms): 283 to 681 s each on 16 vCPUs (AMD EPYC, Intel Xeon)."]}